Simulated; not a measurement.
{"formula": "AlVO3", "space_group": "Pnma", "property": "dielectric response", "method": {"name": "r²SCAN+U (U = 1 eV on V) finite displacements for the vibrations and the Born charges, by forces and Berry phases, and HSE06 perturbation theory for the electronic permittivity, at 0 K, in its magnetic order", "program": "dft", "known_error": "In our tests of this method on magnetic insulators in which HSE06 gave a value, most of them with a U, the electronic permittivity was typically 5% from the measured one (12 crystals, whose mean errors reached 10%), and the static one typically 7% (15, many measured at room temperature, whose mean errors reached 21%)."}, "notes": ["Perturbation theory here doesn't take r²SCAN with spin, so the electronic permittivity is HSE06's, on the same structure.", "The indices and the reflectance, at normal incidence, hold well below the gap and above the vibrations, and the polarisability is by Clausius and Mossotti's relation. A single permittivity is a mean over directions, and the single index and the reflectance follow from the mean electronic permittivity. The principal indices are listed lowest first, and the birefringence is their spread.", "Tensors have x along a and y in the plane of a and b, and a Born tensor is that of the atom at its site's listed position, with a row for each direction of the field. An element's sites are numbered in the structure's order.", "The listed frequencies are harmonic, at Γ and transverse, with each degenerate set given once. Stability away from Γ wasn't calculated.", "The remaining notes are on the crystal's structure and ground state.", "In our tests on oxides, the gap in r²SCAN with a U missed measured ones by 0.5 eV on average, and was about as often too wide as too narrow.", "r²SCAN+U can choose the wrong magnetic order, or give one to a crystal that really has none."], "caution": "Some of these results are doubtful; see the notes after them.", "values": {"static_permittivity": null, "electronic_permittivity": 4.6, "ionic_permittivity": null, "refractive_index": 2.14, "principal_refractive_indices": [2.084, 2.128, 2.219], "birefringence": 0.136, "reflectance_below_the_gap": 0.132, "electronic_polarisability_Å3_per_formula_unit": 5.78, "static_permittivity_tensor": null, "electronic_permittivity_tensor": [[4.53, 0, 0], [0, 4.93, 0], [0, 0, 4.34]], "born_charges_e": [{"site": "Al", "mean": 3.07, "tensor": [[3.23, -0.17, -0.65], [-0.04, 2.82, -0.25], [0.25, 0.21, 3.15]]}, {"site": "V", "mean": 3.56, "tensor": [[3.38, 0, 0.02], [0, 4.23, 0], [-0.36, 0, 3.05]]}, {"site": "O1", "mean": -2.11, "tensor": [[-2.21, 0, 0.23], [0, -2.02, 0], [0.47, 0, -2.09]]}, {"site": "O2", "mean": -2.26, "tensor": [[-2.2, 0.16, 0.04], [0.21, -2.52, 0.02], [0.12, -0.14, -2.06]]}], "infrared_active_frequencies_cm-1": [47, 195, 210, 278, 294, 297, 377, 383, 426, 429, 451, 454, 480, 499, 504, 515, 521, 543, 577, 581, 611, 642, 686, 707, 761], "permittivity_that_each_adds": null, "other_optical_frequencies_cm-1": [65, 132, 188, 235, 238, 243, 268, 298, 314, 353, 358, 402, 406, 411, 442, 447, 450, 458, 470, 484, 486, 519, 555, 584, 600, 608, 612, 631, 656, 747, 754, 755], "highest_polar_longitudinal_frequency_cm-1": 834}, "structure": {"cell": {"a": 5.159, "b": 6.901, "c": 4.992}, "sites": [["Al", "4a", 0, 0, 0], ["V", "4c", 0.0578, 0.25, 0.4908], ["O", "4c", 0.4349, 0.25, 0.3864], ["O", "8d", 0.1733, 0.5548, 0.3329]], "relaxed_in": "r²SCAN+U (U = 1 eV on V)", "starting_structure": "a calculated one from the Open Quantum Materials Database"}, "ground_state": {"method": "r²SCAN+U", "program": "dft", "energy_above_hull_meV_per_atom": 88, "magnetic_order": "ferromagnetic"}, "notes_on_the_results": {"notes": ["The static permittivity is too unsure to count as a result. It rests on a polar vibration so soft, at 47 cm⁻¹, that a small error in the forces would change it by more than a fifth. As calculated, the static permittivity would be 15.1 along a, 328 along b and 12.4 along c, with a mean of 119. The polar vibrations' mean frequency, weighted by what each adds and taken over inverse squares, is only roughly 49 cm⁻¹.", "The lowest optical vibration's kinetic energy is 61% O and 35% V, and the highest one's 82% O and 18% Al.", "The structure's symmetry forbids piezoelectricity.", "For comparison, the crystal was relaxed again and calculated wholly in PBEsol, with a U of 2.4 eV on V. Its volume there is the same. Its gap on the k-mesh is then 1.61 eV. That gives a mean electronic permittivity of 5.71 and no firm static one, with the lowest vibration at 52i cm⁻¹. That relaxation, and any run in PBEsol with phonons or Berry phases, count in this record's times, but not in its values.", "The remaining notes are on the crystal's structure and ground state.", "Another structure of this formula, one from the Materials Project in space group R-3, lies 65 meV per atom below the crystal.", "The gap depends on the magnetic order: on the k-points of the final runs in r²SCAN+U, an order with opposed spins at +5.8 meV per V has a gap about 0.3 eV wider than the given order's."]}, "run_times": {"this_property": ["r²SCAN+U finite-difference Γ-point phonons with their ground state (20 atoms, 96 k-points, spin-polarised): 7.1 min on 16 vCPUs (Intel Xeon).", "r²SCAN+U single point with Berry-phase polarisation, 18 runs (20 atoms, 180 k-points, spin-polarised): 14 to 72 s each on 16 vCPUs (Intel Xeon), summing to 13 min.", "HSE06 single point (20 atoms, 24 k-points, spin-polarised): 90 s on 16 vCPUs (Intel Xeon).", "HSE06 DFPT permittivity and Born charges with their ground state (20 atoms, 24 k-points, further k-points of its own for the field's response, spin-polarised): 5.5 min on 16 vCPUs (Intel Xeon).", "PBEsol+U single point, 5 runs (20 atoms, spin-polarised): from 9 s (36 k-points, light settings) to 38 s (216 k-points) on 4 vCPUs (Intel Xeon), summing to 91 s.", "PBEsol+U search for the lowest filling of the orbitals, 2 runs (20 atoms, 3×3×3 k-mesh, spin-polarised, light settings): 8 to 10 s each on 4 vCPUs (Intel Xeon).", "PBEsol+U relaxation (20 atoms, 72 k-points, spin-polarised, 6 steps): 17 s on 16 vCPUs (Intel Xeon).", "PBEsol+U single point with band energies, 5 runs (20 atoms, 216 k-points, spin-polarised): from 11 s (bands at 10 k-points) to 21 s (bands at 92 k-points) on 16 vCPUs (Intel Xeon), summing to 78 s.", "PBEsol+U single point with band energies (20 atoms, 216 k-points, bands at 4 k-points, spin-polarised): 33 s on 4 vCPUs (Intel Xeon).", "PBEsol+U DFPT Γ-point phonons, permittivity and Born charges with their ground state (20 atoms, 96 k-points, further k-points of its own for the field's response, spin-polarised): 1.9 min on 16 vCPUs (Intel Xeon).", "Together these used 8.2 vCPU-hours."]}}